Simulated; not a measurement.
{"formula": "SrFeIrAs2", "space_group": "I-4m2", "property": "Mössbauer parameters", "of": {"nucleus": "193Ir"}, "method": {"name": "r²SCAN", "program": "dft", "known_error": "These runs use the DFT code's usual PAW data, as the ground state did."}, "notes": ["The hyperfine field rests on the calculated magnetic order, leaves out its orbital and dipolar parts, which can be as large, and isn't given as a value. It has hardly been tested at this nucleus, and may be several times off.", "Spin–orbit coupling is left out, which can move the gradients at and beside Ir. In our tests it moved some heavy elements' by next to nothing, and Bi's in Bi₂Se₃ by over half.", "The gradients are those of the magnetic state, whose order, uneven filling of the orbitals or slight distortion can give a site a gradient or an asymmetry that the structure's symmetry forbids.", "The remaining notes are on the crystal's structure and ground state.", "r²SCAN puts the magnetic metals Cr, Fe and Co too low in energy beside many of their compounds, so one that has been made can seem unstable, most of all where that element is among its competing phases.", "r²SCAN can give a metal moments that are too large, or that the real one lacks, and can choose the wrong order."], "structure": {"cell": {"a": 4.028, "c": 12.27}, "sites": [["Sr", "2a", 0, 0, 0], ["Fe", "2c", 0, 0.5, 0.25], ["Ir", "2d", 0, 0.5, 0.75], ["As", "4e", 0, 0, 0.3631]], "relaxed_in": "r²SCAN", "starting_structure": "a calculated one from the Open Quantum Materials Database"}, "values": {"sites": {"Ir": {"isomer_shift_mm_per_s": -0.55, "quadrupole_splitting_mm_per_s": 1.41, "Vzz_1e21_V_per_m2": 9.11, "asymmetry": 0.11, "Vzz_axis": "along c", "contact_hyperfine_field_T": null}}}, "ground_state": {"method": "r²SCAN", "program": "dft", "energy_above_hull_meV_per_atom": 108, "magnetic_order": "antiferromagnetic"}, "notes_on_the_results": {"notes": ["The parameters are for atoms at rest. Velocities are for the γ ray of 73 keV. The splitting has the sign of eQVzz, for the ground level's tabulated quadrupole moment Q of +751 mb (Stone, IAEA, INDC(NDS)-0833, 2021).", "At Ir the calculation gives a contact hyperfine field of size 7.6 T.", "By Löwdin's projections in the DFT code, Ir's d orbitals hold 8.14 electrons, and dxy + dx²−y² − (dxz + dyz)/2 − dz² is −0.01, with z along the axis of Vzz. These counts move charge from anions to cations, so they compare only between sites with like neighbours, and to about 0.03 electron. A positive imbalance makes Vzz more positive, but uneven p orbitals, which aren't counted, often outweigh it.", "The isomer shift is against Ir metal, from the density at the nucleus by a straight line that is fitted to the measured shifts of 7 sites. So few sites make the known error itself unsure, and five of them are complex ions, which we calculated in salts of our own choice."]}, "run_times": {"this_property": ["r²SCAN single point with electric field gradients (10 atoms, 2,000 k-points, spin-polarised): 4.6 min on 16 vCPUs (Intel Xeon).", "r²SCAN single point with electric field gradients on a coarser k-mesh as a check (10 atoms, 972 k-points, spin-polarised): 2.0 min on 16 vCPUs (Intel Xeon).", "r²SCAN single point (10 atoms, 432 k-points, spin-polarised): 92 s on 16 vCPUs (AMD EPYC).", "Together these used 2.2 vCPU-hours."]}}